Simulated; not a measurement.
{"formula": "Sr2RuRhGe2", "space_group": "P-4m2", "property": "Mössbauer parameters", "of": {"nucleus": "99Ru"}, "method": {"name": "r²SCAN", "program": "dft", "known_error": "In our tests its isomer shifts missed 11 measured ones by 0.06 mm/s on average, of a range of 1.9."}, "notes": ["The parameters are for atoms at rest. Velocities are for the γ ray of 89.4 keV. The coupling is eQVzz, for the excited level's tabulated quadrupole moment Q of +231 mb (Stone, IAEA, INDC(NDS)-0833, 2021).", "The isomer shift is against Ru metal, from the density at the nucleus by a straight line that is fitted to the measured shifts of 11 sites. Four of those are complex ions, which we calculated in salts of our own choice. We haven't compared this nucleus's calculated couplings with measured ones."], "structure": {"cell": {"a": 4.307, "c": 7.479}, "sites": [["Sr", "2g", 0, 0.5, 0.3146], ["Ru", "1a", 0, 0, 0], ["Rh", "1b", 0.5, 0.5, 0], ["Ge", "2g", 0, 0.5, 0.8327]], "relaxed_in": "r²SCAN", "starting_structure": "a calculated one from the Open Quantum Materials Database"}, "values": {"sites": {"Ru": {"isomer_shift_mm_per_s": -0.46, "quadrupole_coupling_mm_per_s": 0.15, "Vzz_1e21_V_per_m2": 1.89, "asymmetry": 0, "Vzz_axis": "along c"}}}, "ground_state": {"method": "r²SCAN", "program": "dft", "energy_above_hull_meV_per_atom": 3, "magnetic_order": "none"}, "notes_on_the_results": {"notes": ["By Löwdin's projections, Ru's d orbitals hold 7.50 electrons, and dxy + dx²−y² − (dxz + dyz)/2 − dz² is −0.28, with z along the axis of Vzz. These counts move charge from anions to cations, so they compare only between sites with like neighbours, and to about 0.03 electron. A positive imbalance makes Vzz more positive, but uneven p orbitals, which aren't counted, often outweigh it."]}, "run_times": {"this_property": ["r²SCAN single point with electric field gradients (6 atoms, 2,800 k-points): 22 s on 16 vCPUs (AMD EPYC).", "r²SCAN single point with electric field gradients (6 atoms, 1,440 k-points): 41 s on 4 vCPUs (AMD EPYC).", "r²SCAN single point (6 atoms, 640 k-points): 27 s on 4 vCPUs (AMD EPYC).", "Together these used 10 vCPU-minutes."]}}